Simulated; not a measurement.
{"property": "XPS core-level shifts at a defect", "host": "monoclinic ZrO₂", "formula": "ZrO2", "space_group": "P2_1/c", "defect": "C on a site of O next to Nb on a site of Zr", "symbol": "C_O–Nb_Zr(+3)", "charge": 3, "series": ["Core-level shifts of C in monoclinic ZrO₂", "Core-level shifts of Nb in monoclinic ZrO₂", "Core-level shifts of the host's atoms around a guest on a site of O next to Nb on a site of Zr in monoclinic ZrO₂"], "method": "Every value is calculated by DFT, and not measured, in the plane-wave PAW program VASP 6.6.1. The cell has 144 sites, on a lattice from r²SCAN in our DFT code, with one mean-value k-point, a cutoff of 410 eV and the PAW files C, Nb_sv, O and Zr_sv. The start is the lowest state of this charge in an earlier search of many sites, shapes and spins, in r²SCAN and HSE06. Its relaxation is in the meta-GGA r²SCAN, as a closed shell. That state's bonds, charges and core levels are used to choose at most three atoms, within 5.5 Å of the defect. On that structure, r²SCAN, the screened hybrid HSE06 and the GGA PBEsol give each one's binding energy as the difference of two total energies (ΔSCF), without and with a whole core hole. Its electron leaves the cell, the valence electrons relax, and the atoms and the other core electrons are held. The hole has no spin, and there is no spin–orbit coupling. Such an energy holds a constant of the PAW file, so only its shift is given, from a reference in the same supercell. Our own code aligns each cell with the perfect one by its far atoms' core levels, and takes out the potential of a charged defect's images, as Kumagai and Oba's point charges (Phys. Rev. B 89, 195205) in the crystal's calculated static permittivity. Bader charges are from critic2, with the smooth valence density summed in the whole density's basins, so they can differ from all-electron ones. The warm-ups start from neutral atoms' density, which in a charged cell draws a harmless warning from VASP's mixer (BRMIX).", "definitions": "A positive shift is to a higher binding energy. It's that between two peaks of one sample, with one Fermi level, in the limit of few defects. A defect that moves the Fermi level also moves all the peaks together, which isn't counted. A charged defect's own potential is counted, with no screening by free carriers or by a nearby defect of the other sign. The initial-state part is from the Kohn–Sham core level in the ground state, and the screening part is the rest, which is negative where the electrons screen the hole better than at the reference. The final state is the one that an SCF with a closed shell reached, and there are no satellites, widths or intensities. Few atoms lie beside a dilute defect, so a shift doesn't show that its peak could be seen. A small v is a vacancy.", "lab_check": "This method missed its lab check, whose mark was a mean miss of 25%. On 36 shifts of a host's atom with one or two known bonds changed, r²SCAN's mean miss was 0.63 eV, or 56% of the measured shifts' mean size (59% in HSE06 and 52% in PBEsol). Of the 34 that were measured at 0.3 eV or more, it gave 33 the right sign and 1 almost no shift, but it gave the smaller shift of Si–H in silicon the wrong sign. All are lines of O, C, Si, Ge or As, so no metal's line was checked, and none was measured at a lone defect in a bulk crystal. They are of the same bond at a surface, at an interface or in a film, where its strain, screening and charge differ. Our shift was too large in 13 of the 14 where our defect was charged (mostly O–H), and too small in 15 of the 22 where it was neutral. On 6 shifts between two forms of a guest, mostly in heavily doped or implanted samples, r²SCAN's mean miss was 2.55 eV (89%), with every sign right. Most of that miss is from two shifts in SiO₂ between forms of opposite charge, which it made about 2.5 times too large.", "known_error": "In our tests in r²SCAN, a cell about twice as large moved 35 shifts at 16 charged defects by a mean 0.02 eV (1.5% of their mean size) and at most 0.08, and 12 shifts at 6 neutral ones by a mean 0.04 eV (6%) and at most 0.15, at a deep defect in silicon. A cutoff of 600 eV with harder PAW files for the light elements moved 20 shifts by a mean 0.01 eV (0.7%). Like atoms' core levels in the perfect cells differ by up to 0.04 eV, and mostly by under 0.01, so a shift of under 0.1 eV means little. Searching 61 defects again, with three times the random moves, found a lower state at 7 of their 183 stable charges (4%).", "lines": [{"line": "C 1s", "atom": "C1", "which": "the defect's own C", "neighbours_in_r²SCAN": "2 O at 1.49 to 1.50 Å, 1 Nb at 2.03 Å and 2 Zr at 2.41 to 2.81 Å", "Bader_charge_in_r²SCAN_e": 0.15, "against": "the line of C_i(+4) in the same crystal", "note": "With the hole in the reference the lowest empty level lies only 0.03 eV in r²SCAN and 0.03 eV in PBEsol above the highest filled one, at this k-point. So some charge may have fallen towards that hole, or another final state may lie close by, and this shift is less sure.", "shift_eV": {"r²SCAN": -5.83, "HSE06": -6.1, "PBEsol": -5.31}, "agreement_between_methods": "The three methods agree on the sign. They span 0.79 eV, or 14% of their mean size.", "parts_in_r²SCAN_eV": {"initial_state": -4.84, "screening": -0.99}, "alignment_and_images_included_in_r²SCAN_eV": -0.23, "reference_sites_in_r²SCAN": [{"neighbours": "3 O at 1.28 to 1.29 Å and 3 Zr at 2.48 to 2.87 Å", "Bader_charge_e": 2.27}]}, {"line": "Nb 3d", "atom": "Nb2", "which": "the defect's own Nb", "neighbours_in_r²SCAN": "6 O at 1.96 to 2.29 Å and 1 C at 2.03 Å", "Bader_charge_in_r²SCAN_e": 2.54, "against": "the line of Nb_Zr(+1) in the same crystal", "shift_eV": {"r²SCAN": -0.57, "HSE06": -0.7, "PBEsol": -0.48}, "agreement_between_methods": "The three methods agree on the sign. They span 0.22 eV, or 38% of their mean size.", "parts_in_r²SCAN_eV": {"initial_state": -0.53, "screening": -0.04}, "alignment_and_images_included_in_r²SCAN_eV": 0.32, "reference_sites_in_r²SCAN": [{"neighbours": "7 O at 1.92 to 2.26 Å", "Bader_charge_e": 2.83}]}, {"line": "O 1s", "atom": "O3", "which": "the O whose bonds the defect changes most, or one of several such, which is on or near a site of its own, 1.5 Å from the nearest part of the defect", "neighbours_in_r²SCAN": "1 C at 1.49 Å, 1 Nb at 2.13 Å and 2 Zr at 2.36 to 2.51 Å", "Bader_charge_in_r²SCAN_e": -1.18, "against": "the line of O on the same kind of site in the perfect crystal", "shift_eV": {"r²SCAN": 2.21, "HSE06": 2.31, "PBEsol": 2.16}, "shift_from_the_mean_line_of_all_its_sites_eV": {"r²SCAN": 1.99, "HSE06": 2.06, "PBEsol": 1.94}, "agreement_between_methods": "The three methods agree on the sign. They span 0.15 eV, or 7% of their mean size.", "parts_in_r²SCAN_eV": {"initial_state": 2.25, "screening": -0.04}, "alignment_and_images_included_in_r²SCAN_eV": 0.47, "reference_sites_in_r²SCAN": [{"share": 0.5, "neighbours": "4 Zr at 2.15 to 2.27 Å", "Bader_charge_e": -1.36, "shift_from_the_mean_eV": 0.22}, {"is_this_atom's": true, "share": 0.5, "neighbours": "3 Zr at 2.05 to 2.16 Å", "Bader_charge_e": -1.3, "shift_from_the_mean_eV": -0.22}]}], "structure_in_r²SCAN": {"shape": "One C lies between the sites, with 2 O at 1.49 to 1.50 Å, 1 Nb at 2.03 Å and 2 Zr at 2.41 to 2.81 Å. One Nb lies 0.40 Å from a 7-fold site of Zr, with 6 O at 1.96 to 2.29 Å and 1 C at 2.03 Å. A 3-fold site of O is empty, 1.00 Å from the C and 2.34 Å from the Nb. Those two atoms are 2.03 Å apart. The empty site of O is of kind 2 of 2, which has 3 Zr at 2.05 to 2.16 Å in the perfect crystal.", "largest_force_eV_per_Å": 0.02, "triplet_above_the_closed_shell_at_this_structure_and_k_point_eV": 2.05, "nearest_and_most_shifted_atoms": {"columns": "atom, x, y and z (Å from the defect's middle), Bader charge (e), and initial-state shift (eV; C 1s, Nb 3d, O 1s and Zr 3d) from its own site in the perfect crystal, or for one of the defect's own atoms from its reference", "rows": ["C1 -0.659 -0.114 -0.281 +0.15 -4.84", "Nb2 1.117 0.862 -0.188 +2.54 -0.53", "O3 -0.952 1.347 -0.304 -1.18 +2.25", "O4 -0.227 -0.203 -1.709 -1.20 +2.23", "O5 1.445 2.245 1.155 -1.29 +1.10", "O6 2.328 -0.331 -1.214 -1.30 +1.12", "O7 1.789 -0.285 1.356 -1.32 +1.21", "O8 1.767 2.289 -1.499 -1.32 +0.87", "Zr9 -2.290 -1.851 0.108 +2.60 +0.31", "Zr10 0.332 -1.460 2.454 +2.65 +0.65", "O11 -1.385 -2.435 1.974 -1.31 +0.59", "O12 -2.966 -0.371 -1.285 -1.33 +0.44", "O13 -0.857 0.109 3.013 -1.30 +0.47", "O14 -0.951 -3.235 -0.585 -1.30 +0.48", "Zr15 -1.830 1.171 -2.492 +2.65 +0.79", "O16 1.378 -2.944 1.170 -1.36 +0.50", "Zr17 1.187 -1.482 -2.891 +2.69 +0.79"]}, "references": {"C_i(+4)": "One C lies between the sites, with 3 O at 1.28 to 1.29 Å and 3 Zr at 2.48 to 2.87 Å.", "Nb_Zr(+1)": "One Nb lies on a 7-fold site of Zr, with 7 O at 1.92 to 2.26 Å."}, "primitive_cell_Å": ["5.1534 0.0000 -0.0098", "0.0000 5.2249 0.0000", "-0.8617 0.0000 5.2606"], "supercell_matrix": [[-1, -2, -1], [1, -2, 1], [-2, 1, 1]], "nearest_image_Å": 12.5}, "run_times": ["r²SCAN relaxation in VASP, with core levels and a triplet's single point, 3 runs (144 to 145 atoms): 816 to 1,502 s each on 16 vCPUs (AMD EPYC).", "r²SCAN relaxation of the perfect cell in VASP, with core levels and Bader charges (144 atoms): 405 s on 16 vCPUs (AMD EPYC).", "r²SCAN single point in VASP, and its Bader charges in critic2, 4 runs (144 to 145 atoms): 184 to 427 s each on 16 vCPUs (AMD EPYC).", "r²SCAN single points without a core hole and with each, in VASP, from a semilocal warm-up, 4 runs (144 to 145 atoms): 598 to 1,109 s each on 16 vCPUs (AMD EPYC, Intel Xeon).", "HSE06 single point without a core hole, in VASP, from a semilocal warm-up, 4 runs (144 to 145 atoms): 890 to 1,571 s each on 16 vCPUs (AMD EPYC, Intel Xeon).", "HSE06 single point with a core hole, in VASP, from a semilocal warm-up, 7 runs (144 to 145 atoms): 1,145 to 1,860 s each on 16 vCPUs (AMD EPYC, Intel Xeon).", "PBEsol single points without a core hole and with each, in VASP, from a semilocal warm-up, 4 runs (144 to 145 atoms): 247 to 686 s each on 16 vCPUs (AMD EPYC, Intel Xeon).", "PBEsol single point without a core hole, in VASP, from a semilocal warm-up (144 atoms): 140 s on 16 vCPUs (AMD EPYC)."]}